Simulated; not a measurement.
{"formula": "CaNiRhGe2", "space_group": "I-4m2", "property": "magnetic moments under pressure", "method": {"name": "r²SCAN, from cells of slightly less and more volume with the shape and atoms relaxed, at 0 K", "program": "dft", "known_error": "In our tests of r²SCAN on three strongly magnetic metals, the net moment's fall with pressure was within 12% of the measured one in two of them, but three times too small in YFe₂, and in 29 crystals whose d ln m/d ln V was 1 or more, another meta-GGA found no magnetic order in half, and typically differed by a factor of two in the rest."}, "caution": "The crystal's structure or ground state is in some doubt; see the notes after the results.", "values": {"log_moment_slope_with_log_volume": 6.68, "hydrostatic_bulk_modulus_GPa": 103}, "structure": {"cell": {"a": 4.054, "c": 10.408}, "sites": [["Ca", "2a", 0, 0, 0], ["Ni", "2c", 0, 0.5, 0.25], ["Rh", "2d", 0, 0.5, 0.75], ["Ge", "4e", 0, 0, 0.3746]], "relaxed_in": "r²SCAN", "starting_structure": "a calculated one from the Open Quantum Materials Database"}, "ground_state": {"method": "r²SCAN", "program": "dft", "energy_above_hull_meV_per_atom": 39, "magnetic_order": "ferromagnetic", "kind_of_order_is_decided_in_this_method": false}, "notes_on_the_results": {"notes": ["With 2% less and more volume (steps of 0.02 in ln V), and the shape and atoms relaxed, in the same magnetic order, the pressure changes by +2.16 and −1.95 GPa, which is a bulk modulus of 103 GPa. Each 1% of volume changes a by 0.36% and c by 0.27%.", "The integral of the spin density's size, which is 0.09 μB per atom, changes by −14.12% when squeezed and by +12.61% when stretched, so d ln m/d ln V is 6.68. The net moment changes by −0.051 and +0.047 μB per formula unit.", "The remaining notes are on the crystal's structure and ground state.", "The magnetic order is undecided, since the lowest states are too close to rank with confidence. DFT often gives a metal weak moments that the real one lacks, so this one's may not be real."]}, "run_times": {"this_property": ["r²SCAN relaxation in a fixed cell, 5 runs (5 atoms, 972 k-points, spin-polarised): from 9 s (1 step) to 20 s (3 steps) on 16 vCPUs (AMD EPYC), summing to 79 s."]}}